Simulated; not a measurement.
{"formula": "Ce4Pu3O12", "space_group": "P-1", "property": "electric field gradients and quadrupole couplings", "method": {"name": "r²SCAN+U (U = 1 eV on Ce and 1 eV on Pu)", "program": "dft", "known_error": "In our tests on 74 crystals, none a known magnet or with a U, 83 quadrupole couplings lay typically 10% from the measured ones, but small ones can be far off, and in four salts with nearly degenerate d orbitals Fe's Mössbauer splittings were mostly 1.6 to 3 times too large."}, "notes": ["The gradients are for atoms at rest. Vzz is the tensor's principal value of largest size. A coupling is the size of eQVzz/h, for the isotope's tabulated quadrupole moment Q (Stone, IAEA, INDC(NDS)-0833, 2021). A site's number counts its element's sites in the structure's order.", "Spin–orbit coupling is left out, which can move the gradients at and beside Ce and Pu. In our tests it moved some heavy elements' by next to nothing, and Bi's in Bi₂Se₃ by over half.", "The gradients are those of the magnetic state, whose order, uneven filling of the orbitals or slight distortion can give a site a gradient or an asymmetry that the structure's symmetry forbids. Where it makes a site's atoms differ, the largest is given. An NQR line leaves out the hyperfine field of that order, which would split it.", "The remaining notes are on the crystal's structure and ground state.", "r²SCAN+U can choose the wrong magnetic order, or give one to a crystal that really has none."], "caution": "Some of these results are doubtful; see the notes after them.", "values": {"sites": {"Ce1": {"Vzz_1e21_V_per_m2": null}, "Ce2": {"Vzz_1e21_V_per_m2": null}, "Pu1": {"Vzz_1e21_V_per_m2": null}, "Pu2": {"Vzz_1e21_V_per_m2": null}, "O1": {"Vzz_1e21_V_per_m2": -1.11, "asymmetry": 0.95, "Vzz_axis": "at 52° to its shortest bond (to Pu)", "isotope": "17O", "quadrupole_coupling_size_MHz": 0.684, "highest_NQR_line_MHz": 0.182}, "O2": {"Vzz_1e21_V_per_m2": -1.43, "asymmetry": 0.44, "Vzz_axis": "at 39° to its shortest bond (to Pu)", "isotope": "17O", "quadrupole_coupling_size_MHz": 0.886, "highest_NQR_line_MHz": 0.256}, "O3": {"Vzz_1e21_V_per_m2": 1.84, "asymmetry": 0.65, "Vzz_axis": "at 76° to its shortest bond (to Ce)", "isotope": "17O", "quadrupole_coupling_size_MHz": 1.14, "highest_NQR_line_MHz": 0.319}, "O4": {"Vzz_1e21_V_per_m2": 1.26, "asymmetry": 0.44, "Vzz_axis": "at 56° to its shortest bond (to Pu)", "isotope": "17O", "quadrupole_coupling_size_MHz": 0.78, "highest_NQR_line_MHz": 0.226}, "O5": {"Vzz_1e21_V_per_m2": -1.21, "asymmetry": 0.97, "Vzz_axis": "at 71° to its shortest bond (to Pu)", "isotope": "17O", "quadrupole_coupling_size_MHz": 0.748, "highest_NQR_line_MHz": 0.199}, "O6": {"Vzz_1e21_V_per_m2": 1.25, "asymmetry": 0.44, "Vzz_axis": "at 85° to its shortest bond (to Ce)", "isotope": "17O", "quadrupole_coupling_size_MHz": 0.773, "highest_NQR_line_MHz": 0.224}}}, "structure": {"cell": {"a": 6.744, "b": 6.766, "c": 6.76, "alpha": 99.26, "beta": 99.22, "gamma": 99.58}, "sites": [["Ce", "2i", 0.1395, 0.3016, 0.6022], ["Ce", "2i", 0.2993, 0.6034, 0.1383], ["Pu", "1a", 0, 0, 0], ["Pu", "2i", 0.3979, 0.8626, 0.6988], ["O", "2i", 0.0659, 0.3168, 0.9343], ["O", "2i", 0.0654, 0.9298, 0.6863], ["O", "2i", 0.1815, 0.5907, 0.4397], ["O", "2i", 0.3215, 0.9378, 0.0694], ["O", "2i", 0.418, 0.5718, 0.8206], ["O", "2i", 0.4354, 0.1718, 0.5829]], "relaxed_in": "r²SCAN+U (U = 1 eV on Ce and 1 eV on Pu)", "starting_structure": "a guess, made by putting other elements into another crystal's structure, and relaxing or resizing it with learned potentials"}, "ground_state": {"method": "r²SCAN+U", "program": "dft", "energy_above_hull_meV_per_atom": 0, "magnetic_order": "antiferromagnetic", "kind_of_order_is_decided_in_this_method": false}, "notes_on_the_results": {"notes": ["In 10²¹ V/m², Vzz comes out as −8.86 (asymmetry 0.89) at Ce1, −8.49 (asymmetry 0.75) at Ce2, +72.3 (asymmetry 0.24) at Pu1 and +28.4 (asymmetry 0.56) at Pu2. That isn't given as a value, since the f shell may be partly filled, and this calculation can't be relied on for which of its orbitals are filled.", "By Löwdin's projections, O2's p orbital along the axis of Vzz holds 1.62 electrons, and the two across it 1.62 each on average; O3's p orbital along the axis of Vzz holds 1.62 electrons, and the two across it 1.63 each on average; O4's p orbital along the axis of Vzz holds 1.61 electrons, and the two across it 1.62 each on average. These counts move charge from anions to cations, so they compare only between sites with like neighbours, and to about 0.03 electron. In our tests an imbalance of under 0.2 electron followed the gradient poorly.", "Where the asymmetry is near 1, Vzz's sign and axis say little.", "The remaining notes are on the crystal's structure and ground state.", "The ground state's moments on plutonium are the spins alone, without the orbital moments that spin–orbit coupling brings. The real moments on plutonium, and their order, may be quite different, or they may vanish.", "The magnetic order is undecided, since the lowest states are too close to rank with confidence.", "The electrons with a U may settle in several states, and this is the lowest that a search found in this cell.", "The crystal comes out as a metal with its U, which suits insulators: a U favours moments, and an order of charges or orbitals that would open a gap can be missed."]}, "run_times": {"this_property": ["r²SCAN+U single point with electric field gradients, with its SCF unconverged (38 atoms, 196 k-points, spin-polarised): 11 min on 32 vCPUs (AMD EPYC).", "r²SCAN+U single point with electric field gradients, with its SCF unconverged (38 atoms, 108 k-points, spin-polarised): 19 min on 16 vCPUs (Intel Xeon).", "r²SCAN+U single point with electric field gradients (38 atoms, 196 k-points, spin-polarised): 43 min on 32 vCPUs (Intel Xeon).", "r²SCAN+U single point with electric field gradients (38 atoms, 108 k-points, spin-polarised): 12 min on 16 vCPUs (AMD EPYC).", "r²SCAN+U single point, with its SCF unconverged (38 atoms, 180 k-points, spin-polarised): 22 min on 32 vCPUs (Intel Xeon).", "r²SCAN+U single point (38 atoms, 180 k-points, spin-polarised): 71 min on 32 vCPUs (AMD EPYC).", "Together these used 87 vCPU-hours."]}}